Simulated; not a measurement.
{"formula": "ScRhSi3", "space_group": "Cmmm", "property": "Bader charges", "method": {"name": "r²SCAN, with Bader's analysis of the density", "program": "our DFT code", "known_error": "In our tests on over 100 crystals, our DFT code's and VASP's mean charges of an element differed by 0.01 e in the median, and by about 0.3 e at most, in perchlorates, where our DFT code's match a calculation with all the electrons."}, "notes": ["Sites are numbered by element in the order of the structure's list, and are given only where an element's atoms differ by 0.05 e or more.", "A Bader charge is not an oxidation state: in a salt it's usually smaller, and in an alloy it also counts how the atoms share the space.", "Our own script averages the atoms' charges, and gives any maximum of the density on a bond between two like atoms of a non-metal or metalloid to those atoms.", "Electrons between the atoms, as in an electride, count as an atom's unless the density has a maximum there."], "structure": {"cell": {"a": 3.936, "b": 21.507, "c": 3.898}, "sites": [["Sc", "4i", 0, 0.1726, 0], ["Rh", "4j", 0, 0.3874, 0.5], ["Si", "4i", 0, 0.4459, 0], ["Si", "4j", 0, 0.0544, 0.5], ["Si", "4j", 0, 0.2807, 0.5]], "relaxed_in": "r²SCAN", "starting_structure": "a calculated one from the Alexandria database"}, "values": {"mean_charges_e": {"Sc": 1.62, "Rh": -2.0, "Si": 0.12}, "charges_of_unlike_sites_e": {"Si1": 0.52, "Si2": 0.45, "Si3": -0.6}, "mean_basin_volumes_Å3": {"Sc": 11.5, "Rh": 22.2, "Si": 16.2}}, "ground_state": {"method": "r²SCAN", "program": "our DFT code", "energy_above_hull_meV_per_atom": 83, "magnetic_order": "none"}, "run_times": {"this_property": ["Our DFT code, r²SCAN single point with Bader charges (10 atoms, 640 k-points): 60 s on 4 vCPUs (Intel Xeon)."]}}